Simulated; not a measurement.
{"formula": "CuVO4", "space_group": "Imma", "property": "lattice thermal conductivity", "of": {"temperature_K": 300}, "method": {"name": "the phonons' Boltzmann equation with three-phonon, four-phonon and isotope scattering, and wave-like tunnelling between branches, on forces from r²SCAN+rVV10", "program": "The DFT code, phono3py 4.13 and FourPhonon 1.3, with our own scripts for the force constants", "known_error": "In our test of r²SCAN near 300 K on 44 crystals that are bonded in three dimensions, it lay typically 13% above single crystals' measured values and 50% above polycrystals', and one in ten was off by a factor of 2."}, "notes": ["The crystal is taken as perfectly ordered, and any mixing of its elements on one kind of site, as in a solid solution, would usually lower the conductivity, and greatly if their masses differ widely.", "The conductivity is a mean over directions, for the perfect lattice as it is at 0 K, whether or not that survives to this temperature.", "The force constants were fitted to the forces in 118 randomly displaced supercells, with Born charges found by perturbation theory with r²SCAN.", "The strongest bonds set the cubic forces' share, which says little of a loosely held atom.", "The carriers' medians are weighted by the heat that each mode carries, and that of the free path needn't be the product of the other two. These medians follow whichever modes still carry the heat, so more scattering can raise them.", "The carriers' speed along a direction is only its part that way, and the figures that name no direction are of the mean.", "Branches are counted from the lowest at each wavevector.", "The phonons' mesh has 882 wavevectors, and a listed mode's share of the heat is that of all its equivalent wavevectors together. The modes nearest Γ also stand for the longer waves that the mesh misses, so their shares, and those of the lowest frequencies, depend on the mesh. The four-phonon rates are sampled at random, so the lifetime and share of a mode that is scattered mostly that way can be far off.", "Tunnelling between branches is in the conductivity, and is left out of the shares of the heat and of the medians.", "The grains' walls are taken to scatter every phonon. The values by axis within one grain have the bulk crystal's tunnelling.", "An element's sites are numbered in the order in which the structure lists them.", "Wavevectors q are in the reciprocal axes of the conventional cell."], "caution": "The crystal's structure or ground state is in some doubt; see the notes after the results.", "structure": {"cell": {"a": 5.588, "b": 6.104, "c": 7.448}, "sites": [["Cu", "4c", 0.25, 0.25, 0.25], ["V", "4e", 0, 0.25, 0.711], ["O", "8h", 0, 0.057, 0.2327], ["O", "8i", 0.2406, 0.25, 0.5796]], "relaxed_in": "r²SCAN+rVV10", "starting_structure": "a calculated one from the Alexandria database"}, "values": {"conductivity_W_per_m_K": 8.5, "conductivity_by_axis_W_per_m_K": {"a": 17, "b": 7.1, "c": 1.4}, "isotopically_pure_conductivity_W_per_m_K": 8.5, "conductivity_in_100_nm_grains_W_per_m_K": 7.0, "conductivity_by_axis_within_one_100_nm_grain_W_per_m_K": {"a": 14, "b": 6.0, "c": 1.2}, "frequency_below_which_heat_is_carried_in_100_nm_grains_cm-1": {"50%": 133, "90%": 346}, "percent_of_heat_by_the_lowest_three_branches_in_100_nm_grains": 43, "lattice_thermal_diffusivity_mm2_per_s": 3.0, "isochoric_heat_capacity_MJ_per_m3_K": 2.82, "heat_carriers": {"median_free_path_nm": 14, "median_speed_km_per_s": 3.9, "median_lifetime_ps": 3.1, "percent_of_heat_capacity_that_carries_half_the_heat": 2.6}, "heat_carriers_along_the_best_direction": {"median_speed_km_per_s": 3.9, "median_lifetime_ps": 3.1, "percent_of_heat_capacity_that_carries_half_the_heat": 1.7}, "heat_carriers_along_the_worst_direction": {"median_speed_km_per_s": 2.2, "median_lifetime_ps": 5.3, "percent_of_heat_capacity_that_carries_half_the_heat": 0.33}, "frequency_below_which_heat_is_carried_cm-1": {"50%": 116, "90%": 292}, "percent_of_heat_by_frequency_cm-1": {"0 to 50": 14, "50 to 100": 30, "100 to 150": 24, "150 to 200": 12, "200 to 250": 8, "250 to 300": 3, "300 to 350": 2, "350 to 400": 2, "400 to 450": 1, "over 450": 5}, "percent_of_heat_by_branch": {"1": 18, "2": 22, "3": 9, "4": 12, "5": 10, "6": 3, "7 to 36": 26}, "modes_that_carry_the_most_heat": [{"branch": 2, "at": "q = (1/9, 0, 0)", "equivalent_wavevectors": 2, "frequency_cm-1": 33, "speed_km_per_s": 5.0, "lifetime_ps": 100, "percent_of_heat": 4.5}, {"branch": 4, "at": "q = (1/9, 1/7, 0)", "equivalent_wavevectors": 4, "frequency_cm-1": 90, "speed_km_per_s": 8.6, "lifetime_ps": 10, "percent_of_heat": 2.5}, {"branch": 4, "at": "q = (0, 1/7, 0)", "equivalent_wavevectors": 2, "frequency_cm-1": 68, "speed_km_per_s": 8.5, "lifetime_ps": 11, "percent_of_heat": 1.6}, {"branch": 2, "at": "q = (1/9, 0, 1/7)", "equivalent_wavevectors": 4, "frequency_cm-1": 34, "speed_km_per_s": 4.9, "lifetime_ps": 22, "percent_of_heat": 1.6}, {"branch": 5, "at": "q = (2/9, 1/7, 1/7)", "equivalent_wavevectors": 8, "frequency_cm-1": 136, "speed_km_per_s": 8.2, "lifetime_ps": 4.2, "percent_of_heat": 1.3}, {"branch": 5, "at": "q = (2/9, 1/7, 2/7)", "equivalent_wavevectors": 8, "frequency_cm-1": 139, "speed_km_per_s": 7.8, "lifetime_ps": 3.5, "percent_of_heat": 0.9}, {"branch": 3, "at": "q = (1/9, 0, 0)", "equivalent_wavevectors": 2, "frequency_cm-1": 60, "speed_km_per_s": 8.9, "lifetime_ps": 6.9, "percent_of_heat": 0.9}, {"branch": 2, "at": "q = (0, 1/7, 0)", "equivalent_wavevectors": 2, "frequency_cm-1": 39, "speed_km_per_s": 4.8, "lifetime_ps": 17, "percent_of_heat": 0.9}], "heat_capacity_weighted_anharmonic_linewidth_percent_of_frequency": 3.3, "cubic_forces_at_classical_thermal_displacements_percent_of_harmonic": 15, "four_phonon_percent_of_heat_carrying_phonons_scattering": 18, "tunnelling_percent_of_conductivity": 8}, "ground_state": {"method": "r²SCAN+rVV10", "program": "dft", "energy_above_hull_meV_per_atom": 83, "magnetic_order": "none"}, "notes_on_the_results": {"notes": ["The conductivity would be 25% higher without four-phonon scattering, and 6% lower in the relaxation-time approximation.", "Our own correction for the longest sound waves, which phono3py's mesh samples poorly, gives 7% of the conductivity.", "Tunnelling isn't calculated again for the mean values without four-phonon scattering, with one isotope of each element and in grains, but is held at 0.64 W/(m K).", "By the fitted force constants, the lowest optical mode at Γ is 46 cm⁻¹, with 60% of its kinetic energy on O (59% on O2), 26% on V and 14% on Cu; and the lowest mode of the waves that double the cell, at the zone-boundary point q = (0, 0, 1), is 57 cm⁻¹, moving the atoms mostly along b, with 36% of its kinetic energy on Cu, 33% on V and 30% on O (17% on O1 and 13% on O2). But a separate calculation by frozen waves gave 34 cm⁻¹ for the lowest optical mode at Γ. So at least one of the two calculations is off there, and the conductivity may be too.", "A separate calculation of its harmonic spectrum, by frozen waves, found no imaginary mode at its own wavevectors.", "The remaining notes are on the crystal's structure and ground state.", "Learned potentials relaxed some other structures of this formula and put them higher, and DFT didn't calculate them, so one may still be lower.", "In r²SCAN+rVV10, a gap as narrow as this crystal's is often half the real one, or less."]}, "run_times": {"this_property": ["Drawing of randomly displaced supercells: 1 s on 4 vCPUs (AMD EPYC).", "r²SCAN+rVV10 single point, 122 runs: from 16 s (36 atoms, 45 k-points) to 93 s (60 atoms, 80 k-points) on 16 vCPUs (AMD EPYC), summing to 76 min.", "r²SCAN DFPT permittivity and Born charges with their ground state (12 atoms, 192 k-points, further k-points of its own for the field's response): 22 s on 16 vCPUs (AMD EPYC).", "phono3py and FourPhonon, phonon Boltzmann transport with three-phonon scattering and randomly sampled four-phonon processes, after a fit of force constants to given forces (12 atoms, 882 three-phonon q-points): 5.2 min on 16 vCPUs (AMD EPYC).", "Together these used 22 vCPU-hours."]}}